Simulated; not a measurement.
{"formula": "Ti6Pd5Sn", "space_group": "Immm", "property": "Bader charges", "method": {"name": "r²SCAN, with Bader's analysis of the density", "program": "our DFT code", "known_error": "In our tests on over 100 crystals, our DFT code's and VASP's mean charges of an element differed by 0.01 e in the median, and by about 0.3 e at most, in perchlorates, where our DFT code's match a calculation with all the electrons."}, "notes": ["Sites are numbered by element in the order of the structure's list, and are given only where an element's atoms differ by 0.05 e or more.", "A Bader charge is not an oxidation state: in a salt it's usually smaller, and in an alloy it also counts how the atoms share the space.", "Our own script averages the atoms' charges, and gives any maximum of the density on a bond between two like atoms of a non-metal or metalloid to those atoms.", "Electrons between the atoms, as in an electride, count as an atom's unless the density has a maximum there.", "The values leave out spin–orbit coupling.", "The remaining notes are on the crystal's structure and ground state.", "r²SCAN can give a metal moments that are too large, or that the real one lacks, and can choose the wrong order."], "structure": {"cell": {"a": 4.012, "b": 7.98, "c": 12.032}, "sites": [["Ti", "4g", 0, 0.2322, 0], ["Ti", "8l", 0, 0.2598, 0.3303], ["Pd", "2b", 0, 0.5, 0.5], ["Pd", "4i", 0, 0, 0.1699], ["Pd", "4j", 0.5, 0, 0.3345], ["Sn", "2c", 0.5, 0.5, 0]], "relaxed_in": "r²SCAN", "starting_structure": "a calculated one from the Alexandria database"}, "values": {"mean_charges_e": {"Ti": 1.19, "Pd": -1.3, "Sn": -0.65}, "charges_of_unlike_sites_e": {"Pd1": -1.33, "Pd2": -1.27, "Pd3": -1.32}, "mean_basin_volumes_Å3": {"Ti": 11.2, "Pd": 20.6, "Sn": 22.2}}, "ground_state": {"method": "r²SCAN", "program": "our DFT code", "energy_above_hull_meV_per_atom": 36, "magnetic_order": "antiferromagnetic"}, "run_times": {"this_property": ["Our DFT code, r²SCAN single point with Bader charges (24 atoms, 288 k-points, spin-polarised): 98 s on 16 vCPUs (AMD EPYC)."]}}